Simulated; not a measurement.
{"formula": "Ca2ThSi8O20", "space_group": "I422", "property": "point defect", "of": {"defect": "Al on Si's site"}, "method": {"name": "HSE06 supercell at one k-point, with the atoms held where r²SCAN left them after a search in PBEsol, and corrected for its size", "program": "VASP 6.6.1, with our DFT code for the band gap and the permittivities, and pydefect 0.10.1 for the correction"}, "notes": ["Charges from +1 to −1 were calculated, in a supercell of 124 atoms whose images lie 10.6 Å apart. There, at one mean-value k-point, away from Γ, VASP relaxed ten defect structures with PBEsol, and then, with r²SCAN, the best at each charge that the defect held. A relaxation stops, often at its first step in the second functional, once it is predicted to gain under 4 meV more in the first or 8 meV in the second, and that gain is counted. One that runs out of steps may have up to 50 meV left. The size correction (after Kumagai and Oba) uses a static permittivity of 6.1 to 7.1 by axis.", "VASP then ran HSE06 on three of the defect's structures and on the perfect cell, with the atoms held. Those are the states that were stable in r²SCAN or might become so, and the hybrid hasn't tested any other charge. The valence-band top is the perfect cell's highest level, moved by r²SCAN's step from its k-point to the true top, and the gap of 6.8 eV is HSE06's by our DFT code. These values leave out spin–orbit coupling, which hardly changes the ground state's gap.", "Only the nearest neighbours are listed, so longer bonds may be left out.", "The remaining notes are on the crystal's structure and ground state.", "The gap in r²SCAN is typically 20 to 30% too narrow, by our tests."], "caution": "Some of these results are doubtful; see the notes after them.", "structure": {"cell": {"a": 7.478, "c": 15.041}, "sites": [["Ca", "4c", 0, 0.5, 0], ["Th", "2a", 0, 0, 0], ["Si", "16k", 0.1674, 0.2479, 0.6474], ["O", "8j", 0.2037, 0.7037, 0.25], ["O", "16k", 0.0485, 0.2463, 0.3733], ["O", "16k", 0.106, 0.2569, 0.9193]], "relaxed_in": "r²SCAN", "starting_structure": "a measured one from the Crystallography Open Database"}, "values": {"host_band_gap_eV": 6.79, "stable_charges": [0, -1], "transition_levels": [{"charges": "0/-1", "above_valence_band_eV": 1.51, "below_conduction_band_eV": 5.28}]}, "ground_state": {"method": "r²SCAN", "program": "our DFT code", "energy_above_hull_meV_per_atom": 0, "magnetic_order": "none"}, "notes_on_the_results": {"notes": ["As the Fermi level rises through the gap, the defect's charge goes from 0 to −1. (0/−1) lies 1.51 eV above the valence-band top and 5.28 eV below the conduction-band bottom. No positive state was found to be stable in the gap (though the crossing (+1/0) lies only 0.11 eV inside the valence band).", "Counting from the valence-band top, the study from r²SCAN's energies, in the same gap, has (0/−1) at 1.59 eV.", "At a charge of −1, it has 4 O at 1.70 to 1.76 Å, where Si had 4 O at 1.59 to 1.64 Å. At a charge of 0, with one unpaired electron and 78% of the atoms' spin on one O, it has 4 O at 1.69 to 1.78 Å, where Si had 4 O at 1.59 to 1.64 Å.", "At a charge of +1, HSE06 leaves a force of 0.9 eV/Å, net of any in the perfect cell, on an atom of a localised state that misses being stable by 0.11 eV, so that state might gain up to some tenths of an eV by relaxing.", "HSE06 often makes so wide a gap too narrow, by a few tenths of an eV or, in the widest, by over 2 eV, so levels may lie further from one edge or both than is given, and one just inside the true gap may be missed."], "on_the_method": {"known_error": "Only two deep acceptors' levels were checked, which were 0.06 and 0.13 eV deeper than measured."}}, "run_times": {"this_property": ["Our DFT code, r²SCAN single point (31 atoms, 3×3×3 k-mesh): 19 s on 4 vCPUs (AMD EPYC).", "Our DFT code, HSE06 single point (31 atoms, 16 k-points): 49 s on 16 vCPUs (AMD EPYC).", "Our DFT code, r²SCAN single point with band energies (31 atoms, 75 k-points, bands at 4 k-points): 32 s on 4 vCPUs (AMD EPYC).", "Our DFT code, r²SCAN DFPT Γ-point phonons, permittivity and Born charges with their ground state (31 atoms, 3×3×3 k-mesh, further k-points of its own for the field's response): 73 s on 16 vCPUs (AMD EPYC).", "pydefect, finite-size charge corrections, 11 runs: 2 to 4 s each on 4 vCPUs, summing to 33 s.", "Its runs, timed or not, include those on the perfect crystal, and the semilocal search for the defect's structures."]}}